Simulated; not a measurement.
{"series": "A free film of monoclinic (P2₁/c) HfO2 with (-111) faces, at its crystal's own lattice, with 4 × (O replaced by 2 F) on each face of the cell", "what_changes": "the thickness", "about": "These values are gathered from the members' own records, and the series may have further members that aren't given here. A pair of members is compared in the methods that have both. The methods disagree on it if two put it in opposite orders, each by more than any stated margin, and it's otherwise too close to tell if one is within that margin. Signs are counted likewise. A percentage is null where the mean size is within the margin. Agreement between methods doesn't show that they're right.", "quantities": [{"quantity": "the mean surface energy of its two faces, against free HF and H2O at 0 K, in J/m²", "methods_and_checks": ["Single points, in VASP unless another code is named, on r²SCAN+rVV10 structures that the learned potential PET-MAD searched, at 0 K with static nuclei. One-shot HSE06 is HSE06's energy and levels on r²SCAN+rVV10's orbitals, without self-consistency. It hasn't been checked against measurements. A search with twice the effort, from another seed, found a lower form, by over 0.02 J/m², in 3 of 34 films with an ending or moved ions that keep their phase. The largest gain was 0.09 J/m², or 8% of their mean surface energy. The records give the forms so found, but a film with no such start may have missed as much."], "members": [{"member": "2 layers", "note": "It lies on another cut of the crystal than the one that breaks the fewest bonds, on which it ended higher or left its phase. Its cut leaves part of a rumpled layer on each face, so each of its layers here joins parts of two. Like films may lie on either cut, and a difference between them can be mainly due to that. The bare film that its change counts from lies on another cut of the crystal, so that change includes rearranging the film from one cut to the other. Its cut leaves two unlike faces.", "r²SCAN+rVV10": -1.101, "r²SCAN": -1.25, "PBEsol": -1.018, "LDA": -1.143, "one-shot HSE06": -1.079, "HSE06": -1.083}, {"member": "3 layers", "r²SCAN+rVV10": -1.083, "r²SCAN": -1.193, "PBEsol": -0.938, "LDA": -1.188, "one-shot HSE06": -0.94, "HSE06": -0.945}, {"member": "5 layers", "note": "It lies on another cut of the crystal than the one that breaks the fewest bonds, on which it ended higher or left its phase. Its cut leaves part of a rumpled layer on each face, so each of its layers here joins parts of two. Like films may lie on either cut, and a difference between them can be mainly due to that. The bare film that its change counts from lies on another cut of the crystal, so that change includes rearranging the film from one cut to the other. Its cut leaves two unlike faces.", "r²SCAN+rVV10": -1.055, "r²SCAN": -1.214, "PBEsol": -0.984, "LDA": -1.113, "one-shot HSE06": -1.041}, {"member": "8 layers", "note": "It lies on another cut of the crystal than the one that breaks the fewest bonds, on which it ended higher or left its phase. Its cut leaves part of a rumpled layer on each face, so each of its layers here joins parts of two. Like films may lie on either cut, and a difference between them can be mainly due to that. The bare film that its change counts from lies on another cut of the crystal, so that change includes rearranging the film from one cut to the other. Its cut leaves two unlike faces.", "r²SCAN+rVV10": -1.057, "r²SCAN": -1.219, "PBEsol": -0.988, "LDA": -1.115, "one-shot HSE06": -1.046}], "agreement": {"margin": 0.02, "all methods": {"on_each_member's_sign": {"agree": 4, "disagree": 0}, "on_each_pair's_order": {"agree": 2, "disagree": 3, "too_close_to_tell": 1}}, "r²SCAN against r²SCAN+rVV10": {"on_each_member's_sign": {"agree": 4, "disagree": 0}, "on_each_pair's_order": {"agree": 2, "disagree": 2, "too_close_to_tell": 2}, "mean_difference": -0.145, "mean_absolute_difference_as_percent_of_the_mean_size": 13.5, "mean_absolute_difference_in_changes_between_members_as_percent_of_their_mean_size": 101.2}, "PBEsol against r²SCAN+rVV10": {"on_each_member's_sign": {"agree": 4, "disagree": 0}, "on_each_pair's_order": {"agree": 2, "disagree": 2, "too_close_to_tell": 2}, "mean_difference": 0.092, "mean_absolute_difference_as_percent_of_the_mean_size": 8.6, "mean_absolute_difference_in_changes_between_members_as_percent_of_their_mean_size": 146.3}, "LDA against r²SCAN+rVV10": {"on_each_member's_sign": {"agree": 4, "disagree": 0}, "on_each_pair's_order": {"agree": 4, "disagree": 0, "too_close_to_tell": 2}, "mean_difference": -0.0658, "mean_absolute_difference_as_percent_of_the_mean_size": 6.1, "mean_absolute_difference_in_changes_between_members_as_percent_of_their_mean_size": 115.2}, "one-shot HSE06 against r²SCAN+rVV10": {"on_each_member's_sign": {"agree": 4, "disagree": 0}, "on_each_pair's_order": {"agree": 2, "disagree": 2, "too_close_to_tell": 2}, "mean_difference": 0.0475, "mean_absolute_difference_as_percent_of_the_mean_size": 4.4, "mean_absolute_difference_in_changes_between_members_as_percent_of_their_mean_size": 246.3}, "HSE06 against r²SCAN+rVV10": {"on_each_member's_sign": {"agree": 2, "disagree": 0}, "on_each_pair's_order": {"agree": 0, "disagree": 0, "too_close_to_tell": 1}, "mean_difference": 0.078, "mean_absolute_difference_as_percent_of_the_mean_size": 7.1, "mean_absolute_difference_in_changes_between_members_as_percent_of_their_mean_size": null}}}, {"quantity": "the film's energy over the compound's usual crystal, against free HF and H2O at 0 K, in meV per cation", "methods_and_checks": ["Single points, in VASP unless another code is named, on r²SCAN+rVV10 structures that the learned potential PET-MAD searched, at 0 K with static nuclei. One-shot HSE06 is HSE06's energy and levels on r²SCAN+rVV10's orbitals, without self-consistency. It hasn't been checked against measurements. A search with twice the effort, from another seed, found a lower form, by over 0.02 J/m², in 3 of 34 films with an ending or moved ions that keep their phase. The largest gain was 0.09 J/m², or 8% of their mean surface energy. The records give the forms so found, but a film with no such start may have missed as much."], "members": [{"member": "2 layers", "note": "It lies on another cut of the crystal than the one that breaks the fewest bonds, on which it ended higher or left its phase. Its cut leaves part of a rumpled layer on each face, so each of its layers here joins parts of two. Like films may lie on either cut, and a difference between them can be mainly due to that. The bare film that its change counts from lies on another cut of the crystal, so that change includes rearranging the film from one cut to the other. Its cut leaves two unlike faces.", "r²SCAN+rVV10": -748.3, "r²SCAN": -849.6, "PBEsol": -692.2, "LDA": -777.2, "one-shot HSE06": -733.3, "HSE06": -736.3}, {"member": "3 layers", "r²SCAN+rVV10": -490.8, "r²SCAN": -540.7, "PBEsol": -424.9, "LDA": -538.1, "one-shot HSE06": -426.1, "HSE06": -428.2}, {"member": "5 layers", "note": "It lies on another cut of the crystal than the one that breaks the fewest bonds, on which it ended higher or left its phase. Its cut leaves part of a rumpled layer on each face, so each of its layers here joins parts of two. Like films may lie on either cut, and a difference between them can be mainly due to that. The bare film that its change counts from lies on another cut of the crystal, so that change includes rearranging the film from one cut to the other. Its cut leaves two unlike faces.", "r²SCAN+rVV10": -286.8, "r²SCAN": -330.1, "PBEsol": -267.7, "LDA": -302.6, "one-shot HSE06": -283.1}, {"member": "8 layers", "note": "It lies on another cut of the crystal than the one that breaks the fewest bonds, on which it ended higher or left its phase. Its cut leaves part of a rumpled layer on each face, so each of its layers here joins parts of two. Like films may lie on either cut, and a difference between them can be mainly due to that. The bare film that its change counts from lies on another cut of the crystal, so that change includes rearranging the film from one cut to the other. Its cut leaves two unlike faces.", "r²SCAN+rVV10": -179.6, "r²SCAN": -207.1, "PBEsol": -167.9, "LDA": -189.5, "one-shot HSE06": -177.7}], "agreement": {"margin": 3.0, "all methods": {"on_each_member's_sign": {"agree": 4, "disagree": 0}, "on_each_pair's_order": {"agree": 6, "disagree": 0}}, "r²SCAN against r²SCAN+rVV10": {"on_each_member's_sign": {"agree": 4, "disagree": 0}, "on_each_pair's_order": {"agree": 6, "disagree": 0}, "mean_difference": -55.5, "mean_absolute_difference_as_percent_of_the_mean_size": 13.0, "mean_absolute_difference_in_changes_between_members_as_percent_of_their_mean_size": 11.9}, "PBEsol against r²SCAN+rVV10": {"on_each_member's_sign": {"agree": 4, "disagree": 0}, "on_each_pair's_order": {"agree": 6, "disagree": 0}, "mean_difference": 38.2, "mean_absolute_difference_as_percent_of_the_mean_size": 9.0, "mean_absolute_difference_in_changes_between_members_as_percent_of_their_mean_size": 10.4}, "LDA against r²SCAN+rVV10": {"on_each_member's_sign": {"agree": 4, "disagree": 0}, "on_each_pair's_order": {"agree": 6, "disagree": 0}, "mean_difference": -25.5, "mean_absolute_difference_as_percent_of_the_mean_size": 6.0, "mean_absolute_difference_in_changes_between_members_as_percent_of_their_mean_size": 6.6}, "one-shot HSE06 against r²SCAN+rVV10": {"on_each_member's_sign": {"agree": 4, "disagree": 0}, "on_each_pair's_order": {"agree": 6, "disagree": 0}, "mean_difference": 21.3, "mean_absolute_difference_as_percent_of_the_mean_size": 5.0, "mean_absolute_difference_in_changes_between_members_as_percent_of_their_mean_size": 10.5}, "HSE06 against r²SCAN+rVV10": {"on_each_member's_sign": {"agree": 2, "disagree": 0}, "on_each_pair's_order": {"agree": 1, "disagree": 0}, "mean_difference": 37.3, "mean_absolute_difference_as_percent_of_the_mean_size": 6.0, "mean_absolute_difference_in_changes_between_members_as_percent_of_their_mean_size": 19.7}}}, {"quantity": "the film's gap, in eV", "methods_and_checks": ["Single points, in VASP unless another code is named, on r²SCAN+rVV10 structures that the learned potential PET-MAD searched, at 0 K with static nuclei. One-shot HSE06 is HSE06's energy and levels on r²SCAN+rVV10's orbitals, without self-consistency. The crystals' ionisation energies in HSE06, one-shot or self-consistent, against 9 from photoemission on oxides and GaN: 7% off on average (our mark is 10%), and 3 are too large in size; the changes between them are 71% off (mark 50%), and 24 of 27 go the right way. This missed our marks. A search with twice the effort, from another seed, found a lower form, by over 0.02 J/m², in 3 of 34 films with an ending or moved ions that keep their phase. The largest gain was 0.09 J/m², or 8% of their mean surface energy. The records give the forms so found, but a film with no such start may have missed as much. One-shot gaps are wider than self-consistent ones by 10% in TiO2, 32% in CeO2, and within 5% of them in our other compounds that had both."], "members": [{"member": "2 layers", "note": "It lies on another cut of the crystal than the one that breaks the fewest bonds, on which it ended higher or left its phase. Its cut leaves part of a rumpled layer on each face, so each of its layers here joins parts of two. Like films may lie on either cut, and a difference between them can be mainly due to that. The bare film that its change counts from lies on another cut of the crystal, so that change includes rearranging the film from one cut to the other. Its cut leaves two unlike faces.", "r²SCAN+rVV10": 5.64, "one-shot HSE06": 6.94, "HSE06": 6.84}, {"member": "3 layers", "r²SCAN+rVV10": 5.32, "one-shot HSE06": 6.61, "HSE06": 6.51}, {"member": "5 layers", "note": "It lies on another cut of the crystal than the one that breaks the fewest bonds, on which it ended higher or left its phase. Its cut leaves part of a rumpled layer on each face, so each of its layers here joins parts of two. Like films may lie on either cut, and a difference between them can be mainly due to that. The bare film that its change counts from lies on another cut of the crystal, so that change includes rearranging the film from one cut to the other. Its cut leaves two unlike faces.", "r²SCAN+rVV10": 4.74, "one-shot HSE06": 5.95}, {"member": "8 layers", "note": "It lies on another cut of the crystal than the one that breaks the fewest bonds, on which it ended higher or left its phase. Its cut leaves part of a rumpled layer on each face, so each of its layers here joins parts of two. Like films may lie on either cut, and a difference between them can be mainly due to that. The bare film that its change counts from lies on another cut of the crystal, so that change includes rearranging the film from one cut to the other. Its cut leaves two unlike faces.", "r²SCAN+rVV10": 4.61, "one-shot HSE06": 5.81}], "agreement": {"margin": 0.05, "all methods": {"on_each_member's_sign": {"agree": 4, "disagree": 0}, "on_each_pair's_order": {"agree": 6, "disagree": 0}}, "one-shot HSE06 against r²SCAN+rVV10": {"on_each_member's_sign": {"agree": 4, "disagree": 0}, "on_each_pair's_order": {"agree": 6, "disagree": 0}, "mean_difference": 1.25, "mean_absolute_difference_as_percent_of_the_mean_size": 24.6, "mean_absolute_difference_in_changes_between_members_as_percent_of_their_mean_size": 10.4}, "HSE06 against r²SCAN+rVV10": {"on_each_member's_sign": {"agree": 2, "disagree": 0}, "on_each_pair's_order": {"agree": 1, "disagree": 0}, "mean_difference": 1.19, "mean_absolute_difference_as_percent_of_the_mean_size": 21.8, "mean_absolute_difference_in_changes_between_members_as_percent_of_their_mean_size": 3.1}}}, {"quantity": "the crystal's ionisation energy through the film's faces, as their mean, in eV", "methods_and_checks": ["Single points, in VASP unless another code is named, on r²SCAN+rVV10 structures that the learned potential PET-MAD searched, at 0 K with static nuclei. One-shot HSE06 is HSE06's energy and levels on r²SCAN+rVV10's orbitals, without self-consistency. The crystals' ionisation energies in HSE06, one-shot or self-consistent, against 9 from photoemission on oxides and GaN: 7% off on average (our mark is 10%), and 3 are too large in size; the changes between them are 71% off (mark 50%), and 24 of 27 go the right way. This missed our marks. A search with twice the effort, from another seed, found a lower form, by over 0.02 J/m², in 3 of 34 films with an ending or moved ions that keep their phase. The largest gain was 0.09 J/m², or 8% of their mean surface energy. The records give the forms so found, but a film with no such start may have missed as much. One-shot gaps are wider than self-consistent ones by 10% in TiO2, 32% in CeO2, and within 5% of them in our other compounds that had both."], "members": [{"member": "2 layers", "note": "It lies on another cut of the crystal than the one that breaks the fewest bonds, on which it ended higher or left its phase. Its cut leaves part of a rumpled layer on each face, so each of its layers here joins parts of two. Like films may lie on either cut, and a difference between them can be mainly due to that. The bare film that its change counts from lies on another cut of the crystal, so that change includes rearranging the film from one cut to the other. Its cut leaves two unlike faces.", "r²SCAN+rVV10": 10.06, "one-shot HSE06": 10.8, "HSE06": 10.96}, {"member": "3 layers", "r²SCAN+rVV10": 9.64, "one-shot HSE06": 10.38, "HSE06": 10.51}, {"member": "5 layers", "note": "It lies on another cut of the crystal than the one that breaks the fewest bonds, on which it ended higher or left its phase. Its cut leaves part of a rumpled layer on each face, so each of its layers here joins parts of two. Like films may lie on either cut, and a difference between them can be mainly due to that. The bare film that its change counts from lies on another cut of the crystal, so that change includes rearranging the film from one cut to the other. Its cut leaves two unlike faces.", "r²SCAN+rVV10": 10.02, "one-shot HSE06": 10.75}, {"member": "8 layers", "note": "It lies on another cut of the crystal than the one that breaks the fewest bonds, on which it ended higher or left its phase. Its cut leaves part of a rumpled layer on each face, so each of its layers here joins parts of two. Like films may lie on either cut, and a difference between them can be mainly due to that. The bare film that its change counts from lies on another cut of the crystal, so that change includes rearranging the film from one cut to the other. Its cut leaves two unlike faces.", "r²SCAN+rVV10": 10.02, "one-shot HSE06": 10.75}], "agreement": {"margin": 0.05, "all methods": {"on_each_member's_sign": {"agree": 4, "disagree": 0}, "on_each_pair's_order": {"agree": 3, "disagree": 0, "too_close_to_tell": 3}}, "one-shot HSE06 against r²SCAN+rVV10": {"on_each_member's_sign": {"agree": 4, "disagree": 0}, "on_each_pair's_order": {"agree": 3, "disagree": 0, "too_close_to_tell": 3}, "mean_difference": 0.735, "mean_absolute_difference_as_percent_of_the_mean_size": 7.4, "mean_absolute_difference_in_changes_between_members_as_percent_of_their_mean_size": 3.2}, "HSE06 against r²SCAN+rVV10": {"on_each_member's_sign": {"agree": 2, "disagree": 0}, "on_each_pair's_order": {"agree": 1, "disagree": 0}, "mean_difference": 0.885, "mean_absolute_difference_as_percent_of_the_mean_size": 9.0, "mean_absolute_difference_in_changes_between_members_as_percent_of_their_mean_size": 7.1}}}, {"quantity": "the energy of the change from the bare film, against free HF and H2O at 0 K, in eV for each (O replaced by 2 F)", "methods_and_checks": ["Single points, in VASP unless another code is named, on r²SCAN+rVV10 structures that the learned potential PET-MAD searched, at 0 K with static nuclei. One-shot HSE06 is HSE06's energy and levels on r²SCAN+rVV10's orbitals, without self-consistency. It hasn't been checked against measurements. A search with twice the effort, from another seed, found a lower form, by over 0.02 J/m², in 3 of 34 films with an ending or moved ions that keep their phase. The largest gain was 0.09 J/m², or 8% of their mean surface energy. The records give the forms so found, but a film with no such start may have missed as much."], "members": [{"member": "2 layers", "note": "It lies on another cut of the crystal than the one that breaks the fewest bonds, on which it ended higher or left its phase. Its cut leaves part of a rumpled layer on each face, so each of its layers here joins parts of two. Like films may lie on either cut, and a difference between them can be mainly due to that. The bare film that its change counts from lies on another cut of the crystal, so that change includes rearranging the film from one cut to the other. Its cut leaves two unlike faces.", "r²SCAN+rVV10": -1.739, "r²SCAN": -1.685, "PBEsol": -1.472, "LDA": -1.705, "one-shot HSE06": -1.48, "HSE06": -1.48}, {"member": "3 layers", "r²SCAN+rVV10": -1.757, "r²SCAN": -1.671, "PBEsol": -1.44, "LDA": -1.758, "one-shot HSE06": -1.409, "HSE06": -1.409}, {"member": "5 layers", "note": "It lies on another cut of the crystal than the one that breaks the fewest bonds, on which it ended higher or left its phase. Its cut leaves part of a rumpled layer on each face, so each of its layers here joins parts of two. Like films may lie on either cut, and a difference between them can be mainly due to that. The bare film that its change counts from lies on another cut of the crystal, so that change includes rearranging the film from one cut to the other. Its cut leaves two unlike faces.", "r²SCAN+rVV10": -1.74, "r²SCAN": -1.684, "PBEsol": -1.47, "LDA": -1.706, "one-shot HSE06": -1.476}, {"member": "8 layers", "note": "It lies on another cut of the crystal than the one that breaks the fewest bonds, on which it ended higher or left its phase. Its cut leaves part of a rumpled layer on each face, so each of its layers here joins parts of two. Like films may lie on either cut, and a difference between them can be mainly due to that. The bare film that its change counts from lies on another cut of the crystal, so that change includes rearranging the film from one cut to the other. Its cut leaves two unlike faces.", "r²SCAN+rVV10": -1.741, "r²SCAN": -1.685, "PBEsol": -1.471, "LDA": -1.706, "one-shot HSE06": -1.478}], "agreement": {"margin": 0.03, "all methods": {"on_each_member's_sign": {"agree": 4, "disagree": 0}, "on_each_pair's_order": {"agree": 0, "disagree": 3, "too_close_to_tell": 3}}, "r²SCAN against r²SCAN+rVV10": {"on_each_member's_sign": {"agree": 4, "disagree": 0}, "on_each_pair's_order": {"agree": 0, "disagree": 0, "too_close_to_tell": 6}, "mean_difference": 0.063, "mean_absolute_difference_as_percent_of_the_mean_size": 3.6, "mean_absolute_difference_in_changes_between_members_as_percent_of_their_mean_size": null}, "PBEsol against r²SCAN+rVV10": {"on_each_member's_sign": {"agree": 4, "disagree": 0}, "on_each_pair's_order": {"agree": 0, "disagree": 0, "too_close_to_tell": 6}, "mean_difference": 0.281, "mean_absolute_difference_as_percent_of_the_mean_size": 16.1, "mean_absolute_difference_in_changes_between_members_as_percent_of_their_mean_size": null}, "LDA against r²SCAN+rVV10": {"on_each_member's_sign": {"agree": 4, "disagree": 0}, "on_each_pair's_order": {"agree": 0, "disagree": 0, "too_close_to_tell": 6}, "mean_difference": 0.0255, "mean_absolute_difference_as_percent_of_the_mean_size": 1.5, "mean_absolute_difference_in_changes_between_members_as_percent_of_their_mean_size": null}, "one-shot HSE06 against r²SCAN+rVV10": {"on_each_member's_sign": {"agree": 4, "disagree": 0}, "on_each_pair's_order": {"agree": 0, "disagree": 0, "too_close_to_tell": 6}, "mean_difference": 0.284, "mean_absolute_difference_as_percent_of_the_mean_size": 16.3, "mean_absolute_difference_in_changes_between_members_as_percent_of_their_mean_size": null}, "HSE06 against r²SCAN+rVV10": {"on_each_member's_sign": {"agree": 2, "disagree": 0}, "on_each_pair's_order": {"agree": 0, "disagree": 0, "too_close_to_tell": 1}, "mean_difference": 0.303, "mean_absolute_difference_as_percent_of_the_mean_size": 17.4, "mean_absolute_difference_in_changes_between_members_as_percent_of_their_mean_size": null}}}, {"quantity": "the mean surface stress, in N/m", "methods_and_checks": ["Single points, in VASP unless another code is named, on r²SCAN+rVV10 structures that the learned potential PET-MAD searched, at 0 K with static nuclei. One-shot HSE06 is HSE06's energy and levels on r²SCAN+rVV10's orbitals, without self-consistency. It hasn't been checked against measurements. A search with twice the effort, from another seed, found a lower form, by over 0.02 J/m², in 3 of 34 films with an ending or moved ions that keep their phase. The largest gain was 0.09 J/m², or 8% of their mean surface energy. The records give the forms so found, but a film with no such start may have missed as much."], "members": [{"member": "2 layers", "note": "It lies on another cut of the crystal than the one that breaks the fewest bonds, on which it ended higher or left its phase. Its cut leaves part of a rumpled layer on each face, so each of its layers here joins parts of two. Like films may lie on either cut, and a difference between them can be mainly due to that. The bare film that its change counts from lies on another cut of the crystal, so that change includes rearranging the film from one cut to the other. Its cut leaves two unlike faces.", "r²SCAN+rVV10": 0.12}, {"member": "3 layers", "r²SCAN+rVV10": -0.72}, {"member": "5 layers", "note": "It lies on another cut of the crystal than the one that breaks the fewest bonds, on which it ended higher or left its phase. Its cut leaves part of a rumpled layer on each face, so each of its layers here joins parts of two. Like films may lie on either cut, and a difference between them can be mainly due to that. The bare film that its change counts from lies on another cut of the crystal, so that change includes rearranging the film from one cut to the other. Its cut leaves two unlike faces.", "r²SCAN+rVV10": 0.05}, {"member": "8 layers", "note": "It lies on another cut of the crystal than the one that breaks the fewest bonds, on which it ended higher or left its phase. Its cut leaves part of a rumpled layer on each face, so each of its layers here joins parts of two. Like films may lie on either cut, and a difference between them can be mainly due to that. The bare film that its change counts from lies on another cut of the crystal, so that change includes rearranging the film from one cut to the other. Its cut leaves two unlike faces.", "r²SCAN+rVV10": 0.08}]}]}